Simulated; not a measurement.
{"formula": "BaSO3", "space_group": "Pm", "property": "band gap", "method": {"name": "HSE06, without phonons or spin–orbit coupling, but for the values that name the coupling", "program": "dft"}, "notes": ["HSE06's band edges were sought on its k-mesh, at points where the ground state's bands lie at or near their edges, and where its own levels pointed to a narrower gap. So a place that symmetry doesn't fix is usually taken from those bands, and is only rough.", "Coordinates of k are in the reciprocal axes of the conventional cell."], "caution": "The crystal's structure or ground state is in some doubt; see the notes after the results.", "structure": {"cell": {"a": 4.662, "b": 5.49, "c": 6.842, "beta": 107.72}, "sites": [["Ba", "1a", 0, 0, 0], ["Ba", "1b", 0.3023, 0.5, 0.5545], ["S", "1a", 0.7249, 0, 0.4558], ["S", "1b", 0.5004, 0.5, 0.0907], ["O", "1a", 0.3807, 0, 0.4061], ["O", "1b", 0.1924, 0.5, 0.1302], ["O", "2c", 0.4853, 0.279, 0.9504], ["O", "2c", 0.8289, 0.2204, 0.598]], "relaxed_in": "r²SCAN", "starting_structure": "a calculated one from the Alexandria database"}, "values": {"band_gap_eV": 6.0, "gap_type": "indirect", "valence_top_at": "zone-boundary point k = (0.5, 0.5, −0.5)", "conduction_bottom_at": "zone-boundary point k = (0.5, 0, −0.5)", "least_direct_gap_eV": 6.13, "least_direct_gap_at": "near k = (0.5, 0.19, −0.5)", "band_gap_with_spin_orbit_eV": 6.0}, "ground_state": {"method": "r²SCAN", "program": "dft", "energy_above_hull_meV_per_atom": 100, "band_gap_eV": 4.98, "magnetic_order": "none"}, "notes_on_the_results": {"notes": ["Spin–orbit coupling doesn't change the gap in r²SCAN on this structure, and so is taken not to change HSE06's.", "The remaining notes are on the crystal's structure and ground state.", "Another structure of this formula, one from the Materials Project in space group P2_1/m, lies 14 meV per atom below the crystal."], "on_the_method": {"known_error": "In our tests on crystals other than halides to which it gave 4 to 6 eV, HSE06 missed 14 measured band gaps by 0.4 eV on average, nearly always too narrow, and 28 edges of absorption by as much, either way."}}, "run_times": {"this_property": ["HSE06 single point with band energies (10 atoms, 36 k-points, bands at 8 k-points): 22 s on 16 vCPUs (AMD EPYC).", "r²SCAN+SOC single point with band energies (10 atoms, 60 k-points, with a search for the band edges over many further k-points): 34 s on 16 vCPUs (AMD EPYC).", "Together these used 15 vCPU-minutes.", "Of these, the runs added for a study of the band edges with spin–orbit coupling (methods run: r²SCAN+SOC) used 9.1 vCPU-minutes.", "A calculation may also rest on runs that weren't added for it."]}}